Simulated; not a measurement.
{"title": "Ligand's removal by a reducing agent's fragment, on bare Ru(0001): first SiF₄ dissociates at its bond to F; and in this step the two parts join again and leave", "sort": "ligand's removal by a reducing agent's fragment", "process": "Steps of this sort occur in the reducing step of a metal's deposition. These molecules and this surface are one of many combinations that were calculated for comparison, and need not be a working process.", "equation": "F* + SiF₃* → SiF₄", "notation": "A star marks what is bound to the surface.", "surface": "bare Ru(0001), carrying the product of SiF₄ → SiF₃* + F*. Its Si atom is bonded to three Ru of the face's own", "molecules": ["SiF₄, silicon tetrafluoride"], "series": [{"series": "on several surfaces: first SiF₄ dissociates at its bond to F; and in this step the two parts join again and leave", "what_changes": "the surface", "here": "bare Ru(0001)"}, {"series": "on bare Ru(0001): first a precursor of Si dissociates at its bond to F; and in this step the two parts join again and leave", "what_changes": "the rest of the precursor", "here": "SiF₄"}], "method": {"slab": "The slab was cut from the bulk crystal, with 4 atomic layers. The lowest 2 are held at the bulk's places. The cell has r²SCAN+rVV10's own lattice constants. For this record DFT relaxed all but the 32 held atoms of the slab's 69 (Ru₆₄SiF₄), in a periodic cell of 10.79 by 10.79 Å at 120° (1.01 nm²) that is 22.5 Å high.", "dft": "Plane-wave PAW DFT in our DFT code, with a cutoff of 570 eV (around which the plane waves fade out), a 3×3 mesh of k-points shifted from Γ by 0.5 and 0.5 of a step, Gaussian smearing of 0.2 eV and a dipole correction. Each gas is one molecule in a box, at the same cutoff. Structures were converged on r²SCAN+rVV10's own forces, to 0.03 eV/Å unless a doubt says otherwise, by our optimiser, in which a learned potential only chooses the next point. Each energy is then a single point with a search for lower electronic states, magnetic ones included. The values in rev-vdW-DF2 and RPBE are such single points on r²SCAN+rVV10's structures, and not those methods' own minima or saddles. RPBE has no dispersion term, so can put a state that dispersion binds, as it does a large adsorbed molecule, far too high. The values on a finer k-mesh are single points on the same structures. VASP 6.6.1 repeated r²SCAN+rVV10's single points, with its own PAW datasets and a cutoff of 600 eV.", "search": "Paths were searched with the potential PET-MAD (PET-MAD-S 1.6, learned from r²SCAN without spin), with D3(BJ) added. From 1 choice of reacting atoms it relaxed 192 poses with the bonds half made, tried to climb from 4 of them to saddles, and drove the bonds from 20 other starts, and found 24 paths, repeats included. A second learned potential made 120 further searches for saddles. 5 of the lowest paths were then tried in DFT. The record gives one that runs downhill from the gas if there is one, and otherwise the lowest, preferring those without side reactions. Each saddle has a negative curvature in DFT, and was followed down on both sides. A lower path, or another reaction altogether, may exist.", "zero_point_terms": "They are harmonic, from the vibrations of 11 atoms at and around the reacting bonds, with all the others held. Each is for r²SCAN+rVV10's own states, and needn't suit a method whose value is between others.", "warnings": "The optimiser's points go through the program's interface for dynamics, which can warn of a trajectory's energy whenever the search jumps to an unrelated structure. A real change of electronic state at a given structure shows against its single point, and is then listed as a doubt."}, "known_errors": ["This sort of step hasn't been checked against measurements. Where 17 of our saddles' energies from the gas were set against experiments, mostly for small molecules on silicon and metals, r²SCAN+rVV10 was off by 0.38 eV on average (70% of their mean size), and too low in 16. On the same structures the error was 0.30 eV (55%) in rev-vdW-DF2, 0.28 eV (51%) in RPBE.", "In 97 random steps of this kind, searched with one potential, a second search with twice the tries found a path more than 0.1 eV lower, or one with no barrier, in 16, where barriers averaged 0.9 eV. Three slower ones hadn't ended, and neither search can find a mechanism that wasn't among its routes.", "On our structures, mostly of non-metals, VASP's single points repeated 133 of r²SCAN+rVV10's barriers to 0.008 eV on average (1% of their mean size), and 159 reaction energies to 0.012 eV (1%). A finer k-mesh moved such values by under 0.01 eV on average (under 1%), and by 0.17 eV at most.", "Energies are electronic ones, extrapolated to no smearing, with no zero-point, thermal or entropy terms and no spin–orbit coupling. They hold for this slab and coverage, and the slab's size wasn't varied for this case."], "doubts": ["Some of these results are doubtful; see the notes after them."], "reacting_bonds": {"site_and_mechanism": "from neighbouring sites", "bonds_to_form": ["Si65–F67"], "bonds_free_to_break_or_stay": ["Si65–Ru51", "Si65–Ru52", "Si65–Ru63", "F67–Ru53", "F67–Ru56", "F67–Ru57", "F68–Ru52"]}, "outcome": "One saddle was found on the path. The path's largest rise is from the surface before the step to the products apart.", "values": [{"quantity": "barrier", "definition": "The energy of the saddle less that of the surface before the step. The path itself starts 0.22 eV above the latter, and no barrier between those two was calculated.", "eV": {"r²SCAN+rVV10": 0.32, "rev-vdW-DF2": 0.28, "RPBE": 0.32, "r²SCAN+rVV10 on a finer k-mesh": 0.32, "r²SCAN+rVV10 in VASP": 0.32}, "agreement": "The slab's 2 methods with dispersion span 0.04 eV, or 12% of r²SCAN+rVV10's value.", "zero_point_term_to_add_eV": {"r²SCAN+rVV10": 0.01}}, {"quantity": "reverse barrier", "definition": "The energy of the saddle less that of the path's end.", "eV": {"r²SCAN+rVV10": 0.12, "rev-vdW-DF2": 0.09, "RPBE": 0.05, "r²SCAN+rVV10 on a finer k-mesh": 0.12, "r²SCAN+rVV10 in VASP": 0.12}, "agreement": "The slab's 2 methods with dispersion span 0.03 eV, or 25% of r²SCAN+rVV10's value.", "zero_point_term_to_add_eV": {"r²SCAN+rVV10": -0.02}}, {"quantity": "largest rise", "definition": "Each method's own largest rise from one state to a later one, between the reactants and the products, among the states that it calculated. In r²SCAN+rVV10 it's from the surface before the step to the products apart.", "eV": {"r²SCAN+rVV10": 0.46, "rev-vdW-DF2": 0.28, "RPBE": 0.32, "r²SCAN+rVV10 on a finer k-mesh": 0.46, "r²SCAN+rVV10 in VASP": 0.5}, "agreement": "The slab's 2 methods with dispersion span 0.18 eV, or 39% of r²SCAN+rVV10's value.", "zero_point_term_to_add_eV": {"r²SCAN+rVV10": 0.03}}, {"quantity": "reaction energy", "definition": "The energy of the products apart less that of the surface before the step. It's negative where the step releases energy. The surface after was relaxed from this path's end, and may not be in its lowest form.", "eV": {"r²SCAN+rVV10": 0.46, "rev-vdW-DF2": 0.15, "RPBE": -0.75, "r²SCAN+rVV10 on a finer k-mesh": 0.46, "r²SCAN+rVV10 in VASP": 0.5}, "agreement": "The slab's 2 methods with dispersion agree on the sign, and span 0.31 eV, or 67% of r²SCAN+rVV10's value. RPBE, without dispersion, has the opposite sign to r²SCAN+rVV10.", "zero_point_term_to_add_eV": {"r²SCAN+rVV10": 0.03}}, {"quantity": "reaction energy before anything leaves", "definition": "The energy of the path's end less that of the surface before the step.", "eV": {"r²SCAN+rVV10": 0.19, "rev-vdW-DF2": 0.19, "RPBE": 0.28, "r²SCAN+rVV10 on a finer k-mesh": 0.19, "r²SCAN+rVV10 in VASP": 0.2}, "agreement": "The slab's 2 methods with dispersion agree on the sign, and span 0.00 eV, or 0% of r²SCAN+rVV10's value. RPBE, without dispersion, has the same sign as r²SCAN+rVV10.", "zero_point_term_to_add_eV": {"r²SCAN+rVV10": 0.02}}, {"quantity": "desorption energy of what leaves", "definition": "The energy of the products apart less that of the path's end. It includes the surface's relaxation afterwards, and no barrier to it was searched for.", "eV": {"r²SCAN+rVV10": 0.27, "rev-vdW-DF2": -0.04, "RPBE": -1.03, "r²SCAN+rVV10 on a finer k-mesh": 0.26, "r²SCAN+rVV10 in VASP": 0.3}, "agreement": "The slab's 2 methods with dispersion disagree on the sign, and span 0.31 eV, or 115% of r²SCAN+rVV10's value. RPBE, without dispersion, has the opposite sign to r²SCAN+rVV10.", "zero_point_term_to_add_eV": {"r²SCAN+rVV10": 0.01}}], "rate_constants": {"about": "log₁₀ of rates in s⁻¹ over one saddle at one site, by harmonic transition-state theory. Each takes its method's energies, and r²SCAN+rVV10's quantum vibrations of the atoms that the zero-point terms cover, with those under 50 cm⁻¹ raised to that. The spread is that of the methods with dispersion. It isn't the whole error, since tunnelling, other paths, anharmonic motion and the other atoms' entropy are left out. None is given where a barrier is too low for the theory, or from a molecule that the method binds by under 3kT. They haven't been checked against measurements, and aren't rates of growth or etching.", "tables": [{"of": "From the surface before the step over the saddle. The products lie above this saddle, so the whole step can be far slower.", "rates": [{"celsius": 100, "log10_per_second": {"r²SCAN+rVV10": 7.6, "rev-vdW-DF2": 8.1, "RPBE": 7.5}, "spread_in_decades": 0.5}, {"celsius": 200, "log10_per_second": {"r²SCAN+rVV10": 8.5, "rev-vdW-DF2": 8.9, "RPBE": 8.4}, "spread_in_decades": 0.4}, {"celsius": 300, "log10_per_second": {"r²SCAN+rVV10": 9.1, "rev-vdW-DF2": 9.4, "RPBE": 9.0}, "spread_in_decades": 0.3}, {"celsius": 400, "log10_per_second": {"r²SCAN+rVV10": 9.5, "rev-vdW-DF2": 9.8, "RPBE": 9.4}, "spread_in_decades": 0.3}]}, {"of": "Backwards from the path's end over the saddle. The molecule can desorb instead, so this doesn't rank gases by how readily they react.", "rates": [{"celsius": 100, "log10_per_second": {"r²SCAN+rVV10": 11.4, "rev-vdW-DF2": null, "RPBE": null}}, {"celsius": 200, "log10_per_second": {"r²SCAN+rVV10": 11.7, "rev-vdW-DF2": null, "RPBE": null}}, {"celsius": 300, "log10_per_second": {"r²SCAN+rVV10": 11.9, "rev-vdW-DF2": null, "RPBE": null}}, {"celsius": 400, "log10_per_second": {"r²SCAN+rVV10": 12.1, "rev-vdW-DF2": null, "RPBE": null}}]}]}, "notes": ["A separate search over sites and conformers found no product of this equation alone that lies more than 0.05 eV below this path's."], "states": {"about": "All of these are r²SCAN+rVV10's, unless a key names another method. An atom's number is its place in the cell, and a bonded neighbour is any atom within about 1.3 times the sum of the covalent radii, which at a saddle can be a mere contact. Energies count from the surface before the step, with any arriving gas far away. An imaginary wavenumber is from DFT's curvature along a direction that the optimiser's model gave, so its size is a lower limit. Where a molecule has no bound empty level, its LUMO is a state of its box. A d band's centre is taken from 10 eV below the Fermi level to 5 eV above. The dipole is the whole cell's, and is positive where its positive end is on top.", "in_order": [{"state": "the surface before the step", "is": "a minimum", "energy_eV": 0.0, "lengths_Å": {"Si65–F67": 4.01, "Si65–Ru51": 2.34, "Si65–Ru52": 2.9, "Si65–Ru63": 2.94, "F67–Ru53": 2.25, "F67–Ru56": 2.23, "F67–Ru57": 2.26, "F68–Ru52": 2.36}, "bonded_neighbours_Å": {"Ru51": "Si65 2.34, 9 Ru at 2.59 to 2.74", "Ru52": "F68 2.36, 9 Ru at 2.56 to 2.74", "Ru53": "F67 2.25, 9 Ru at 2.57 to 2.74", "Ru56": "F67 2.23, 9 Ru at 2.56 to 2.74", "Ru57": "F67 2.26, 9 Ru at 2.57 to 2.74", "Ru63": "9 Ru at 2.57 to 2.74, Si65 2.94", "Si65": "F69 1.58, F66 1.63, F68 1.65, Ru51 2.34, Ru63 2.94", "F67": "Ru56 2.23, Ru53 2.25, Ru57 2.26", "F68": "Si65 1.65, Ru52 2.36"}, "bader_charges_e": {"Ru51": -0.31, "Ru52": 0.09, "Ru53": 0.14, "Ru56": 0.15, "Ru57": 0.13, "Ru63": 0.07, "Si65": 2.44, "F67": -0.66, "F68": -0.85}, "work_function_eV": 5.64, "d_band_centres_from_the_fermi_level_eV": {"Ru51": -1.8, "Ru52": -1.73, "Ru53": -1.72, "Ru56": -1.73, "Ru57": -1.71, "Ru63": -1.73}, "dipole_e_Å": -0.27}, {"state": "the path's start", "is": "a minimum", "energy_eV": 0.22, "lengths_Å": {"Si65–F67": 3.19, "Si65–Ru51": 2.93, "Si65–Ru52": 2.9, "Si65–Ru63": 4.32, "F67–Ru53": 1.94, "F67–Ru56": 3.61, "F67–Ru57": 3.42, "F68–Ru52": 2.35}, "other_bonds_since_the_reactants": "Ru56–Si65 formed"}, {"state": "the saddle", "is": "a saddle", "energy_eV": 0.32, "lengths_Å": {"Si65–F67": 2.27, "Si65–Ru51": 3.05, "Si65–Ru52": 2.83, "Si65–Ru63": 4.37, "F67–Ru53": 2.02, "F67–Ru56": 3.09, "F67–Ru57": 3.23, "F68–Ru52": 2.3}, "angles_deg": {"Ru51–Si65–F67": 130, "Ru52–Si65–F67": 79, "Ru63–Si65–F67": 113, "Ru53–F67–Si65": 103, "Ru56–F67–Si65": 50, "Ru57–F67–Si65": 94}, "imaginary_wavenumber_per_cm": 155, "bonded_neighbours_Å": {"Ru51": "F66 2.35, 9 Ru at 2.58 to 2.75", "Ru52": "F68 2.30, 9 Ru at 2.56 to 2.76", "Ru53": "F67 2.02, 9 Ru at 2.58 to 2.75", "Ru56": "Si65 2.38, 9 Ru at 2.57 to 2.76", "Ru57": "9 Ru at 2.55 to 2.72", "Ru63": "9 Ru at 2.55 to 2.74", "Si65": "F69 1.57, F68 1.65, F66 1.68, F67 2.27, Ru56 2.38", "F67": "Ru53 2.02, Si65 2.27", "F68": "Si65 1.65, Ru52 2.30"}, "bader_charges_e": {"Ru51": 0.12, "Ru52": 0.1, "Ru53": 0.28, "Ru56": -0.23, "Ru57": 0.0, "Ru63": -0.03, "Si65": 2.49, "F67": -0.69, "F68": -0.84}, "work_function_eV": 5.78, "dipole_e_Å": -0.35, "other_bonds_since_the_reactants": "Ru51–F66 and Ru56–Si65 formed"}, {"state": "the path's end", "is": "a minimum", "energy_eV": 0.19, "lengths_Å": {"Si65–F67": 1.78, "Si65–Ru51": 3.17, "Si65–Ru52": 2.81, "Si65–Ru63": 4.45, "F67–Ru53": 2.22, "F67–Ru56": 3.02, "F67–Ru57": 3.32, "F68–Ru52": 2.27}, "bonded_neighbours_Å": {"Ru51": "F66 2.22, 9 Ru at 2.59 to 2.75", "Ru52": "F68 2.27, 9 Ru at 2.55 to 2.77", "Ru53": "F67 2.22, 9 Ru at 2.59 to 2.75", "Ru56": "Si65 2.42, 9 Ru at 2.56 to 2.77", "Ru57": "9 Ru at 2.55 to 2.72", "Ru63": "9 Ru at 2.55 to 2.75", "Si65": "F69 1.58, F68 1.67, F66 1.78, F67 1.78, Ru56 2.42", "F67": "Si65 1.78, Ru53 2.22", "F68": "Si65 1.67, Ru52 2.27"}, "bader_charges_e": {"Ru51": 0.17, "Ru52": 0.1, "Ru53": 0.17, "Ru56": -0.24, "Ru57": -0.02, "Ru63": -0.02, "Si65": 2.65, "F67": -0.82, "F68": -0.83}, "work_function_eV": 5.81, "dipole_e_Å": -0.36, "other_bonds_since_the_reactants": "Ru51–F66 and Ru56–Si65 formed"}, {"state": "the surface after the step", "is": "a minimum", "bonded_neighbours_Å": {"Ru51": "9 Ru at 2.57 to 2.70", "Ru52": "9 Ru at 2.57 to 2.70", "Ru53": "9 Ru at 2.57 to 2.70", "Ru56": "9 Ru at 2.57 to 2.70", "Ru57": "9 Ru at 2.57 to 2.70", "Ru63": "9 Ru at 2.57 to 2.70"}, "bader_charges_e": {"Ru51": -0.06, "Ru52": -0.06, "Ru53": -0.06, "Ru56": -0.06, "Ru57": -0.06, "Ru63": -0.06}, "work_function_eV": 5.15, "dipole_e_Å": 0.02}, {"state": "the leaving gas", "is": "a molecule of SiF₄", "lengths_Å": {"Si65–F67": 1.56}, "bonded_neighbours_Å": {"Si65": "F69 1.56, F66 1.56, F68 1.56, F67 1.56", "F67": "Si65 1.56", "F68": "Si65 1.56"}, "bader_charges_e": {"Si65": 3.4, "F67": -0.85, "F68": -0.85}, "homo_lumo_gap_eV": {"r²SCAN+rVV10": 10.54}}]}, "structures": {"about": "Positions in Å of the reacting groups and the atoms that hold them, with the vacuum along +z. The slab is periodic in its plane, so two bonded atoms may be printed a cell apart. The minima and saddles are r²SCAN+rVV10's.", "the path's start": "Ru51 -1.34 5.41 12.32; Ru52 -2.74 7.79 12.31; Ru53 -1.35 10.15 12.32; Ru56 0.01 7.77 12.32; Ru57 1.37 10.12 12.29; Ru63 -4.07 5.45 12.30; Si65 -0.85 7.35 14.46; F66 -1.08 5.75 14.73; F67 -1.42 10.48 14.23; F68 -2.41 7.83 14.64; F69 -0.16 7.84 15.79", "the saddle": "Ru51 -1.33 5.43 12.33; Ru52 -2.75 7.79 12.30; Ru53 -1.33 10.11 12.33; Ru56 0.01 7.77 12.30; Ru57 1.37 10.13 12.29; Ru63 -4.08 5.43 12.30; Si65 -0.93 7.56 14.47; F66 -1.08 5.89 14.62; F67 -1.13 9.82 14.32; F68 -2.56 7.80 14.59; F69 -0.30 7.89 15.87", "the path's end": "Ru51 -1.33 5.46 12.33; Ru52 -2.75 7.78 12.30; Ru53 -1.33 10.11 12.34; Ru56 0.02 7.77 12.28; Ru57 1.37 10.13 12.29; Ru63 -4.08 5.43 12.30; Si65 -0.99 7.76 14.48; F66 -1.11 5.99 14.48; F67 -1.08 9.54 14.47; F68 -2.66 7.78 14.57; F69 -0.36 7.77 15.94"}, "notes_on_the_results": {"doubts": ["At the path's end the leaving molecule's central atom is still bonded to the metal. Its release may have a saddle of its own, which wasn't sought, so the largest rise may be too low."]}, "run_times": ["search for the lowest product with the learned potential PET-MAD and D3(BJ), 2 runs (69 atoms): 102 to 207 s each on 16 vCPUs (AMD EPYC, Intel Xeon).", "first guesses at the step's saddles with the learned potential PET-MAD and D3(BJ), 2 runs (69 atoms): 179 to 209 s each on 16 vCPUs (AMD EPYC, Intel Xeon).", "relaxations with a learned potential, and not DFT, 2 runs (64 to 69 atoms): 3 to 41 s each on one shared H100.", "checks of the proposed structures with the learned potential PET-MAD and D3(BJ), 3 runs (69 atoms): 15 to 45 s each on 8 vCPUs (AMD EPYC, Intel Xeon).", "r²SCAN+rVV10 relaxation in our DFT code, with the learned potential PET-MAD choosing the steps, 9 runs (64 to 69 atoms): 109 to 295 s each on 16 vCPUs (AMD EPYC, AMD EPYC 9755, Intel Xeon).", "r²SCAN+rVV10 single point in our DFT code, with a search for lower electronic states, 12 runs (64 to 69 atoms): 564 to 1,880 s each on 16 vCPUs (AMD EPYC, AMD EPYC 9755, Intel Xeon).", "r²SCAN+rVV10 relaxation of a molecule in our DFT code, with the learned potential PET-MAD choosing the steps, 2 runs (5 atoms): 45 to 48 s each on 8 vCPUs (Intel Xeon).", "r²SCAN+rVV10 single point of a molecule in our DFT code, with a search for lower electronic states, 3 runs (5 atoms): 42 to 150 s each on 8 vCPUs (AMD EPYC 9755, Intel Xeon).", "search for the step's paths with the learned potential PET-MAD and D3(BJ) (69 atoms): 918 s on 16 vCPUs (Intel Xeon).", "searches for saddles and their ends with a learned potential, and not DFT, 3 runs (69 atoms): 6 to 104 s each on one shared H100.", "r²SCAN+rVV10 search for saddles and their ends in our DFT code, with the learned potential PET-MAD choosing the steps (69 atoms): 6,488 s on 16 vCPUs (Intel Xeon).", "rev-vdW-DF2 single point of a molecule in our DFT code, with a search for lower electronic states (5 atoms): 132 s on 8 vCPUs (Intel Xeon).", "RPBE single point of a molecule in our DFT code, with a search for lower electronic states (5 atoms): 116 s on 8 vCPUs (Intel Xeon).", "rev-vdW-DF2 single point in our DFT code, with a search for lower electronic states (69 atoms): 302 s on 16 vCPUs (AMD EPYC).", "RPBE single point in our DFT code, with a search for lower electronic states (69 atoms): 317 s on 16 vCPUs (AMD EPYC).", "r²SCAN+rVV10 single point in our DFT code, with a search for lower electronic states (69 atoms): 1,325 s on 32 vCPUs (AMD EPYC 9755).", "rev-vdW-DF2 single points on 3 structures in our DFT code, with a search for lower electronic states (69 atoms): 804 s on 16 vCPUs (AMD EPYC).", "RPBE single points on 3 structures in our DFT code, with a search for lower electronic states (69 atoms): 1,194 s on 16 vCPUs (AMD EPYC).", "r²SCAN+rVV10 single points on 3 structures in our DFT code, with a search for lower electronic states (69 atoms): 4,835 s on 32 vCPUs (Intel Xeon).", "r²SCAN+rVV10 force constants by finite differences in our DFT code, 4 runs (64 to 69 atoms): 1,519 to 4,961 s each on 16 vCPUs (AMD EPYC, Intel Xeon).", "r²SCAN+rVV10 force constants by finite differences in our DFT code (5 atoms): 215 s on 8 vCPUs (Intel Xeon)."]}